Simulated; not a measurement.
{"formula": "LiAg2PS4", "space_group": "I-42m", "property": "point defect", "of": {"defect": "Gd on Ag's site"}, "method": {"name": "r²SCAN supercell at one k-point, searched from several starting structures in PBEsol, corrected for its size, and set against HSE06's band edges, with the 4f electrons of Gd held in the core, as many as Gd³⁺ has", "program": "VASP 6.6.1, with our DFT code for the band edges and the permittivity, and pydefect 0.10.1 for the correction", "known_error": "This sort of defect wasn't checked systematically, but donors' levels deeper than 0.1 eV were 0.4 eV from measured ones on average, and anion vacancies' 0.6 eV; any level at which the 4f shell of Gd gains or loses an electron is missing, and so is any charge that needs one; formation energies were 0.5 eV off for Schottky and Frenkel pairs, nearly all in halides, and a like calculation of neutral oxygen vacancies was 0.8 eV off."}, "notes": ["Charges from +2 to −2 were calculated, in a supercell of 48 atoms whose images lie 10.4 Å apart. There, at one mean-value k-point, away from Γ, VASP relaxed 19 defect structures with PBEsol, and then, with r²SCAN, the best at each charge that the defect held. A relaxation stops, often at its first step in the second functional, once it is predicted to gain under 4 meV more in the first or 8 meV in the second, and that gain is counted. One that runs out of steps may have up to 50 meV left. The size correction (after Kumagai and Oba) uses a static permittivity of 8.2 to 8.6 by axis.", "Only the nearest neighbours are listed, so longer bonds may be left out.", "The remaining notes are on the crystal's structure and ground state.", "r²SCAN puts Cu's and Ag's filled d levels too high, so such a compound's gap is typically 0.6 to 1.1 eV too narrow, and can close."], "caution": "Some of these results are doubtful; see the notes after them.", "values": {"stable_charges": null, "transition_levels": null, "formation_energy_with_fermi_level_at_valence_band_top_eV": null, "formation_energy_with_fermi_level_in_mid_gap_eV": null}, "structure": {"cell": {"a": 5.605, "c": 10.832}, "sites": [["Li", "2a", 0, 0, 0], ["Ag", "4d", 0, 0.5, 0.25], ["P", "2b", 0, 0, 0.5], ["S", "8i", 0.2147, 0.2147, 0.393]], "relaxed_in": "r²SCAN", "starting_structure": "a calculated one from the Open Quantum Materials Database"}, "ground_state": {"method": "r²SCAN", "program": "our DFT code", "energy_above_hull_meV_per_atom": 22, "magnetic_order": "none"}, "notes_on_the_results": {"notes": ["The band edges are HSE06's, by our DFT code, 2.8 eV apart. Aligned by the mean electrostatic potential, HSE06's valence-band top lies 0.50 eV below r²SCAN's, and its conduction-band bottom 0.26 eV above r²SCAN's, whose gap is 2.01 eV with the supercell's settings. Unless it is said below, a deep level stays put while those edges move, so its depth changes by that edge's shift.", "The defect's levels aren't settled, since at a charge of −2 the whole cell rearranged. Started from the same rearrangement, the perfect supercell gains nothing that matters in PBEsol, so the rearrangement is the defect's own, and reaches too far for this cell.", "The study goes on without counting those runs of the defect, so none of the numbers below is settled. That leaves no calculated state at a charge of −2, though one there may be stable. It may lie far lower, so any formation energy below may be far too high, and any charge beyond those that were calculated is a guess. As the Fermi level rises through the gap, the defect's charge goes from +2 to 0, then −1. (+2/0) lies 1.22 eV above the valence-band top and 1.54 eV below the conduction-band bottom. It takes more than one electron at once, but there the charge +1 lies 0.09 eV higher, so near that a negative U isn't shown. (0/−1) lies 2.31 eV above the valence-band top and 0.45 eV below the conduction-band bottom.", "At a charge of +2, it has 4 S at 2.66 Å, where Ag had 4 S at 2.53 Å. At a charge of 0, it has 4 S at 2.47 to 2.73 Å, where Ag had 4 S at 2.53 Å, and lies 0.9 Å off the site, and one S atom has moved 1.2 Å towards the defect's site. At a charge of −1, with one unpaired electron and 73% of the atoms' spin on one P and two S, it has 4 S at 2.52 to 2.73 Å, where Ag had 4 S at 2.53 Å, and lies 1.2 Å off the site, and one S atom has moved 1.3 Å towards the defect's site.", "Formation energy, not settled: 2.95 eV with the Fermi level in mid-gap (0.50 eV at the valence-band top and 2.49 eV at the conduction-band bottom), under the conditions of growth that favour the defect most, with chemical potentials, counted from the elements at 0 K, of −5.44 eV for Gd and −0.08 eV for Ag, in equilibrium with solid Ag₃PS₄ from the Materials Project, solid Li₂AgPS₄ (structure by analogy), solid Ag₇PS₆ from the Materials Project, solid GdPS₄ from the Materials Project and solid Li₄P₂S₆. These energies put the crystal 22 meV per atom above its competing phases of other formulas, which is within the functional's error, so it is taken as level with them, which narrows the chemical potentials' range or fixes them.", "At a charge of +2 the defect can capture an electron from the conduction-band bottom, which frees 1.45 eV. Its luminescence isn't settled, since its levels aren't, so these numbers are only for information. The atoms then move, by 5.4 amu^½ Å in mass-weighted distance, and give 0.34 eV to phonons, so the emission peaks at 1.11 eV. Of that relaxation, 0.13 eV is the correction for the cell's size, mostly for the ions' polarisation beyond it. The motion and its forces are only those within the cell. By the forces that set off that motion, the phonons' mean energy is 20 meV, and so the Huang–Rhys factor is 17. That makes the band 0.20 eV wide at half its height in the cold, and 0.32 eV at 300 K. The two states' parabolas cross 0.89 eV up, which is the classical barrier to capture without light. Any error in HSE06's gap passes into these energies. This capture is at the level (+2/+1), 1.31 eV above the valence-band top and 1.45 eV below the conduction-band bottom. That isn't among the levels above, since the state at a charge of +1 misses being stable by 0.09 eV where it comes nearest. In that state, with one unpaired electron and 64% of the atoms' spin on one P, one S and one Gd, it has 4 S at 2.53 to 2.69 Å, where Ag had 4 S at 2.53 Å, and lies 0.3 Å off the site.", "At a charge of −2 at least one starting structure didn't settle, or rearranged the whole cell, and is left out. The 4f electrons of Gd are held in the core, so any band edge, level or trapping that they would bring is left out.", "These further numbers aren't settled. A state at a charge of −2 isn't counted, since the whole cell rearranged. If it is counted, then by r²SCAN's own states, at +2, +1, 0, −1 and −2, (0/−2) lies 0.98 eV below the conduction-band bottom."]}, "run_times": {"this_property": ["Our DFT code, r²SCAN single point (8 atoms, 75 k-points): 4 s on 4 vCPUs (AMD EPYC).", "Our DFT code, HSE06 single point with band energies (8 atoms, 75 k-points, bands at 3 k-points): 31 s on 16 vCPUs (AMD EPYC).", "Our DFT code, r²SCAN single point with band energies (8 atoms, 5×5×5 k-mesh, bands at 4 k-points): 5 s on 4 vCPUs (AMD EPYC).", "Our DFT code, r²SCAN DFPT Γ-point phonons, permittivity and Born charges with their ground state (8 atoms, 5×5×5 k-mesh, further k-points of its own for the field's response): 17 s on 16 vCPUs (AMD EPYC).", "pydefect, finite-size charge corrections, 20 runs: 2 to 3 s each on 4 vCPUs (AMD EPYC), summing to 46 s.", "Its runs, timed or not, include those on the perfect crystal, and any on an element, but not those behind its hull of competing phases."]}}